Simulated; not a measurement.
{"formula": "LiIO3", "space_group": "P6_3", "property": "the electronic permittivity and Born charges in a chosen functional, on the same structure", "method": {"name": "the electrons' response, starting from the crystal as relaxed in r²SCAN", "program": "our DFT code", "settings": {"functional": "r2scan"}, "run_in": "r²SCAN", "as_run": ["Our DFT code calculated the response to a field by perturbation theory in r²SCAN, on the structure from r²SCAN."], "by_quantity": ["birefringence: r²SCAN, on the structure from r²SCAN, of the electrons alone, at long wavelengths; in size", "electronic permittivity: r²SCAN, on the structure from r²SCAN", "refractive index: r²SCAN, on the structure from r²SCAN, of the electrons alone, at long wavelengths"], "in_general": "Perturbation theory in the chosen functional, with no U, gives the electrons' response to a uniform field, with local fields and exchange and correlation. The structure and magnetic order stay the ground state's, so a difference between functionals is the electrons' alone. Against about 20 crystals' measurements, the mean permittivity in PBEsol was typically 10% high, in r²SCAN 4% high and in HSE06 2% off, more at narrow gaps. Our DFT code, or in a repeat VASP, gives the permittivity and the Born charges, and our own scripts impose the crystal's symmetry and the charges' sum rule, and take square roots for the indices."}, "notes": ["Our DFT code calculated the response to a field by perturbation theory in r²SCAN, on the structure from r²SCAN."], "structure": {"cell": {"a": 5.476, "c": 5.144}, "sites": [["Li", "2a", 0, 0, 0], ["I", "2b", "1/3", "2/3", 0.0727], ["O", "6c", 0.0956, 0.7552, 0.2385]], "relaxed_in": "r²SCAN", "starting_structure": "a measured one from the Crystallography Open Database"}, "values": {"electronic_permittivity_in_r²SCAN": 3.44, "refractive_index_in_r²SCAN": 1.854, "birefringence_in_r²SCAN": 0.13}, "notes_on_the_results": {"notes": ["Electronic permittivity ε∞, with the ions held: 3.59 in the plane of a and b and 3.12 along c, with a mean of 3.44. Well below the gap and above the vibrations, the mean gives a refractive index of 1.854, and the birefringence is 0.130, with the lower index for a field along c.", "Born charges in e, as means over directions: Li +1.32 (principal values +1.08, +1.44 and +1.44), I +3.44 (principal values +2.94, +3.68 and +3.68), O −1.58 (principal values −2.52, −1.32 and −0.92)."]}, "run_times": {"this_calculation": ["Our DFT code, r²SCAN single point (10 atoms, 5×5×5 k-mesh): 4 s on 4 vCPUs (Intel Xeon).", "Our DFT code, r²SCAN DFPT permittivity and Born charges with their ground state (10 atoms, 5×5×5 k-mesh): 70 s on 16 vCPUs (Intel Xeon).", "Together these used 19 vCPU-minutes."]}}